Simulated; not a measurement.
{"formula": "KNH2SO3", "space_group": "Pbcm", "property": "elastic stiffness", "method": {"name": "r²SCAN, from the stresses under strains of about 1% with the atoms relaxed, at 0 K", "program": "dft", "known_error": "In our tests of r²SCAN on semiconductors and insulators without moments, the bulk modulus was typically 6% from the measured one (167 crystals), and the shear modulus 4%, mostly too high (57)."}, "notes": ["The constants are the independent ones, in Voigt's notation, with x along a and y in the plane of a and b.", "The first three moduli are a polycrystal's, as Hill's means of Reuss's and Voigt's bounds, and they give the sound speeds and the Debye temperature. The hydrostatic bulk modulus is a single crystal's, in the limit of zero pressure. The minimum conductivity is Cahill's estimate of what vibrations alone would carry in the same solid fully disordered, at high temperature, and isn't the crystal's.", "An elastically stable crystal can still have unstable vibrations.", "The remaining notes are on the crystal's structure and ground state.", "The gap in r²SCAN is typically 20 to 30% too narrow, by our tests."], "values": {"bulk_modulus_GPa": 25.5, "shear_modulus_GPa": 12.5, "young_modulus_GPa": 32.2, "poisson_ratio": 0.29, "elastically_stable": true, "elastic_constants_GPa": {"C11": 42.1, "C12": 12.0, "C13": 20.6, "C22": 46.8, "C23": 13.4, "C33": 50.5, "C44": 10.8, "C55": 15.4, "C66": 7.8}, "density_g_per_cm3": 2.23, "hydrostatic_bulk_modulus_GPa": 25.4, "bulk_modulus_bounds_GPa": [25.4, 25.7], "shear_modulus_bounds_GPa": [11.9, 13.0], "universal_anisotropy_index": 0.47, "bulk_over_shear_modulus": 2.05, "young_moduli_along_x_y_z_GPa": [32.7, 42.0, 39.1], "linear_compressibilities_along_x_y_z_per_TPa": [14.7, 14.8, 9.88], "longitudinal_sound_speed_km_per_s": 4.35, "transverse_sound_speed_km_per_s": 2.36, "mean_sound_speed_km_per_s": 2.64, "debye_temperature_K": 338, "minimum_lattice_thermal_conductivity_W_per_m_K": 0.93}, "structure": {"cell": {"a": 5.915, "b": 8.299, "c": 8.194}, "sites": [["K", "4c", 0.1528, 0.25, 0], ["N", "4d", 0.2122, 0.6801, 0.25], ["H", "8e", 0.2638, 0.6185, 0.1489], ["S", "4d", 0.328, 0.8622, 0.25], ["O", "4d", 0.4252, 0.3472, 0.25], ["O", "8e", 0.2421, 0.5636, 0.6005]], "relaxed_in": "r²SCAN", "starting_structure": "a calculated one from the Materials Project"}, "ground_state": {"method": "r²SCAN", "program": "dft", "energy_above_hull_meV_per_atom": 69, "magnetic_order": "none"}, "run_times": {"this_property": ["r²SCAN relaxation in a fixed cell for the elastic constants, 7 runs (32 atoms, 54 k-points): from 22 s (2 steps) to 43 s (7 steps) on 16 vCPUs (Intel Xeon), summing to 3.7 min."]}}